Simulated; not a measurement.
{"formula": "CuCdPu2O8", "space_group": "Cmmm", "property": "magnetic ground state among collinear orders", "method": {"name": "r²SCAN+U (U = 1 eV on Pu)", "program": "dft", "known_error": "Our tests don't give its error for the magnetic order of a compound of Np or Pu, and it can choose the wrong order, or give one to a crystal that really has none."}, "notes": ["The moments are spins alone, and a site's is that within a sphere whose radius is about 0.4 of its atom's shortest bond.", "A label such as O1 counts that element's sites, in the structure's order.", "The values with spin–orbit coupling rest on a further run, with no atom moved and the spins started along c. All the others leave it out. A small change in an actinide's spin doesn't show that the coupling matters little.", "The moments on plutonium are the spins alone, without the orbital moment, which opposes the spin and is usually as large or larger. The real moments on plutonium, and their order, may be quite different, or they may vanish."], "caution": "Some of these results are doubtful; see the notes after them.", "values": {"magnetic_order": "antiferromagnetic", "kind_of_order_is_decided_in_this_method": true, "net_moment_μB_per_formula_unit": 0.0, "site_moments_μB": {"Cu": [0.61, -0.61], "Pu": [1.93, -1.93], "O1": [0.13, -0.13], "O2": [0.06, -0.06], "O3": [0.11, -0.11]}, "with_spin_orbit": {"sizes_of_spin_moments_μB": {"Cu": 0.62, "Pu": 1.77}}, "without_it_on_the_same_k_points": {"sizes_of_spin_moments_μB": {"Cu": 0.61, "Pu": 1.93}}, "list_of_orders": [{"order": "the ground state's order (spins opposed in none of the Pu–Pu pairs at 3.45 Å, none at 3.60 Å, half of the Cu–Pu pairs at 3.74 Å, all of the Cu–Cu pairs at 4.66 Å and all at 4.73 Å)", "energy_meV_per_magnetic_atom": -8.8}, {"order": "spins opposed in none of the Pu–Pu pairs at 3.45 Å, none at 3.60 Å, half of the Cu–Pu pairs at 3.74 Å, none of the Cu–Cu pairs at 4.66 Å and all at 4.73 Å", "energy_meV_per_magnetic_atom": -2.7}, {"order": "spins opposed in none of the Pu–Pu pairs at 3.45 Å, none at 3.60 Å, half of the Cu–Pu pairs at 3.74 Å, all of the Cu–Cu pairs at 4.66 Å and none at 4.73 Å", "energy_meV_per_magnetic_atom": 0.0}, {"order": "Cu opposed to Pu (spins opposed in none of the Pu–Pu pairs at 3.45 Å, none at 3.60 Å, all of the Cu–Pu pairs at 3.74 Å, none of the Cu–Cu pairs at 4.66 Å and none at 4.73 Å)", "energy_meV_per_magnetic_atom": 0}, {"order": "spins opposed in all of the Pu–Pu pairs at 3.45 Å, none at 3.60 Å, half of the Cu–Pu pairs at 3.74 Å, none of the Cu–Cu pairs at 4.66 Å and all at 4.73 Å", "energy_meV_per_magnetic_atom": 11.4}]}, "structure": {"cell": {"a": 6.659, "b": 6.62, "c": 7.061}, "sites": [["Cu", "2a", 0, 0, 0], ["Cd", "2d", 0, 0, 0.5], ["Pu", "4l", 0, 0.5, 0.2446], ["O", "4i", 0, 0.2914, 0], ["O", "4j", 0, 0.3145, 0.5], ["O", "8o", 0.2185, 0, 0.2366]], "relaxed_in": "r²SCAN+U (U = 1 eV on Pu)", "starting_structure": "a calculated one from the Alexandria database"}, "ground_state": {"method": "r²SCAN+U", "program": "dft", "energy_above_hull_meV_per_atom": 150}, "notes_on_the_results": {"notes": ["By their coarse meshes of k-points, the list's energies can be several meV off.", "Spins are parallel out to 3.61 Å, and opposed in all of the Cu–Pu pairs at 3.73 Å and in none at 3.75 Å. The spins form alternating (010) layers, 3.3 Å apart.", "This is the lowest state found from 18 collinear starts. The list's distances and energies, per Cu or Pu atom, are from rougher runs with fewer k-points, on the structure relaxed from parallel spins. With the two compared states relaxed and with the full k-points, this state lies 9.2 meV per Cu or Pu atom below the state that parallel spins led to. Some spins of a parallel start turned over by themselves, so there is no relaxed parallel state to compare with. The list leaves out further states, from +5.1 up.", "An order of the f orbitals strains the crystal by up to 0.7% and shifts atoms by up to 0.08 Å, which is averaged out in the structure that is given.", "The electrons with a U may settle in several states, and this is the lowest that a search found in this cell. The orbitals with a U have less symmetry than the starting structure, and the atoms were free to follow. A run that starts from free atoms' orbitals, with high parallel spins, ends instead in a metal. That lies 11 meV per atom above the lowest state that a search of the orbitals finds, with both on a starting guess that a learned potential had relaxed and DFT hadn't.", "The crystal has moments on Cu, which has no U, and in our tests on such compounds the gap in r²SCAN+U was typically a third of HSE06's."]}}